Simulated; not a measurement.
{"formula": "MgHgSi2P4", "space_group": "I-4", "property": "infrared spectrum", "method": {"name": "r²SCAN, from the harmonic vibrations at Γ and the Born charges", "program": "dft", "known_error": "In our tests of r²SCAN on 200 measured infrared and Raman lines of 41 crystals, half of the frequencies were within 1.6% and nine in ten within 7%, soft ones worst, but no intensity was compared with a measurement."}, "notes": ["By symmetry, the optical modes are 3A, seen in Raman spectra alone; and 6B + 6E, seen in both Raman and infrared spectra.", "Only a few kinds of bond are examined in naming a mode's motion, so it may also stretch others.", "The lines are at their harmonic, transverse frequencies. Stability away from Γ wasn't calculated. Intensities are areas, averaged over directions and for a mole of the formula as it's written. A relative one has the largest as 100, and is null where symmetry forbids the line. Brackets give the direction of the field that is absorbed. Only the main shares of the kinetic energy are given.", "The values leave out spin–orbit coupling.", "The remaining notes are on the crystal's structure and ground state.", "The gap in r²SCAN is typically 20 to 30% too narrow, by our tests."], "structure": {"cell": {"a": 5.675, "c": 10.427}, "sites": [["Mg", "2a", 0, 0, 0], ["Hg", "2c", 0, 0.5, 0.25], ["Si", "2b", 0, 0, 0.5], ["Si", "2d", 0, 0.5, 0.75], ["P", "8g", 0.2064, 0.7467, 0.6231]], "relaxed_in": "r²SCAN", "starting_structure": "a calculated one from the Open Quantum Materials Database"}, "values": {"infrared_active_lines": 12, "strongest_line_cm-1": 479, "its_intensity_km_per_mol": 1534, "total_intensity_km_per_mol": 3617, "highest_polar_longitudinal_frequency_cm-1": 507, "lines": [{"frequency_cm-1": 70, "symmetry": "E (⊥ c)", "relative_intensity": 2, "raman_active": true, "kinetic_energy": "Hg 41%, P 33%"}, {"frequency_cm-1": 71, "symmetry": "B (∥ c)", "relative_intensity": 0, "raman_active": true, "kinetic_energy": "Hg 47%, P 27%, Si 21%"}, {"frequency_cm-1": 170, "symmetry": "B (∥ c)", "relative_intensity": 0, "raman_active": true, "kinetic_energy": "Mg 53%, P 27%, Si 20%"}, {"frequency_cm-1": 182, "symmetry": "E (⊥ c)", "relative_intensity": 5, "raman_active": true, "kinetic_energy": "P 49%, Si 27%, Mg 20%"}, {"frequency_cm-1": 249, "symmetry": "E (⊥ c)", "relative_intensity": 7, "raman_active": true, "kinetic_energy": "P 67%, Si 25%"}, {"frequency_cm-1": 288, "symmetry": "B (∥ c)", "relative_intensity": 12, "raman_active": true, "kinetic_energy": "P 80%, Si 16%"}, {"frequency_cm-1": 292, "symmetry": "A", "relative_intensity": null, "raman_active": true, "kinetic_energy": "P 100%"}, {"frequency_cm-1": 322, "symmetry": "A", "relative_intensity": null, "raman_active": true, "kinetic_energy": "P 100%"}, {"frequency_cm-1": 343, "symmetry": "E (⊥ c)", "relative_intensity": 22, "raman_active": true, "kinetic_energy": "Mg 56%, P 34%"}, {"frequency_cm-1": 360, "symmetry": "B (∥ c)", "relative_intensity": 19, "raman_active": true, "kinetic_energy": "P 43%, Mg 34%, Si 22%"}, {"frequency_cm-1": 381, "symmetry": "A", "relative_intensity": null, "raman_active": true, "kinetic_energy": "P 100%", "motion": "stretches Si–P"}, {"frequency_cm-1": 442, "symmetry": "B (∥ c)", "relative_intensity": 4, "raman_active": true, "kinetic_energy": "Si 61%, P 38%", "motion": "stretches Si–P"}, {"frequency_cm-1": 449, "symmetry": "E (⊥ c)", "relative_intensity": 24, "raman_active": true, "kinetic_energy": "Si 59%, P 40%", "motion": "stretches Si–P"}, {"frequency_cm-1": 479, "symmetry": "E (⊥ c)", "relative_intensity": 100, "raman_active": true, "kinetic_energy": "Si 53%, P 46%", "motion": "stretches Si–P"}, {"frequency_cm-1": 479, "symmetry": "B (∥ c)", "relative_intensity": 39, "raman_active": true, "kinetic_energy": "P 53%, Si 47%", "motion": "stretches Si–P"}]}, "ground_state": {"method": "r²SCAN", "program": "dft", "energy_above_hull_meV_per_atom": 0, "magnetic_order": "none"}, "notes_on_the_results": {"notes": ["The Born charges, as means over directions and each element's atoms, are 2.01 for Mg, 2.14 for Hg, 2.34 for Si and −2.21 for P. A line's dipole needn't follow from the mean Born charges, since their principal values run from 1.90 to 3.05 for Si."]}, "run_times": {"this_property": ["r²SCAN DFPT Γ-point phonons, permittivity and Born charges with their ground state (8 atoms, 5×5×5 k-mesh, further k-points of its own for the field's response): 32 s on 16 vCPUs (AMD EPYC)."]}}